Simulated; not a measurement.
{"formula": "SeS2", "space_group": "P1", "property": "quasiparticle band gap", "method": {"name": "G₀W₀ from r²SCAN, without phonons or spin–orbit coupling, but for the values that name the coupling", "program": "dft", "known_error": "In our tests on 44 semiconductors without heavy atoms, none an oxide, G₀W₀ from r²SCAN missed the measured band gap by 0.15 eV on average, and was more often too wide."}, "notes": ["For the gap with spin–orbit coupling, each band edge is moved as the coupling moves it in r²SCAN.", "Excitons absorb light below this gap: by some tens of meV in a covalent semiconductor, by up to several tenths of an eV in an oxide, and by 1 to 4 eV where molecular ions or separate groups, such as NO₂⁻ or VO₄³⁻, hold them.", "The DFT code gives the quasiparticle levels, and our own scripts extrapolate them in plane waves and k-points and interpolate them onto a denser mesh of k-points.", "Coordinates of k are in the reciprocal axes of the conventional cell."], "structure": {"cell": {"a": 4.532, "b": 6.285, "c": 6.257, "alpha": 78.89, "beta": 88.56, "gamma": 69.65}, "sites": [["Se", "1a", 0, 0, 0], ["Se", "1a", 0.0176, 0.0066, 0.3744], ["S", "1a", 0.1636, 0.3077, 0.3815], ["S", "1a", 0.5703, 0.2996, 0.8747], ["S", "1a", 0.7155, 0.5695, 0.7451], ["S", "1a", 0.752, 0.5701, 0.4123]], "relaxed_in": "r²SCAN+rVV10", "starting_structure": "a calculated one from the Alexandria database"}, "values": {"band_gap_eV": 2.92, "gap_type": "indirect", "valence_top_at": "zone-boundary point k = (0.5, 0.5, 0)", "conduction_bottom_at": "zone-boundary point k = (0, 0.5, 0.5)", "least_direct_gap_eV": 3.46, "least_direct_gap_at": "zone-boundary point k = (0, 0.5, 0.5)", "numerical_error_eV": 0.05, "quasiparticle_weight_at_valence_top": 0.75, "quasiparticle_weight_at_conduction_bottom": 0.78, "gap_between_the_same_states_in_r²SCAN_eV": 1.77, "gap_between_the_same_states_with_bare_exchange_eV": 8.1, "band_gap_with_spin_orbit_eV": 2.89, "valence_top_with_spin_orbit_at": "near k = (0.44, 0.35, 0.03)", "least_direct_gap_with_spin_orbit_eV": 3.46}, "ground_state": {"method": "r²SCAN+rVV10", "program": "dft", "energy_above_hull_meV_per_atom": 45, "band_gap_eV": 1.73, "magnetic_order": "none"}, "notes_on_the_results": {"notes": ["G₀W₀ starts from r²SCAN without rVV10, whose gap on this structure is 1.76 eV.", "On 48 k-points, with the screening and the empty bands cut off at 100 eV, G₀W₀'s gap is an unconverged 2.85 eV. Extrapolating the mesh, from 18 and 48 points, changes that by −0.01 eV. Extrapolating the basis, by runs with harder PAW files and cutoffs of up to 260 eV on a coarser mesh, and by a remainder that is fitted to higher cutoffs in small cells, changes it by +0.08 eV. The numerical error is about ±0.05 eV, mostly from the basis."]}, "run_times": {"this_property": ["G₀W₀@r²SCAN quasiparticle energies with their ground state, 5 runs (6 atoms): from 7 s (4 k-points, 400 bands, 100 eV screening cutoff) to 49 s (4 k-points, 1,587 bands, 260 eV screening cutoff) on 4 vCPUs (AMD EPYC), summing to 1.8 min.", "G₀W₀@r²SCAN quasiparticle energies with their ground state (6 atoms, 48 k-points, 400 bands, 100 eV screening cutoff): 29 s on 16 vCPUs (AMD EPYC).", "r²SCAN+rVV10 single point with band energies, 2 runs (6 atoms, 60 k-points): 8 s (bands at 28 k-points) and 9 s (bands at 1 k-point) on 4 vCPUs (AMD EPYC).", "r²SCAN single point, 2 runs (6 atoms): 8 s (60 k-points) and 18 s (240 k-points) on 4 vCPUs (AMD EPYC).", "r²SCAN single point with band energies (6 atoms, 60 k-points, bands at 214 k-points): 9 s on 16 vCPUs (AMD EPYC).", "r²SCAN single point with band energies, 2 runs (6 atoms, 60 k-points): 6 s (bands at 15 k-points) and 12 s (bands at 75 k-points) on 4 vCPUs (AMD EPYC).", "r²SCAN+SOC single point with band energies (6 atoms, 60 k-points, with a search for the band edges over many further k-points): 17 s on 16 vCPUs (AMD EPYC).", "r²SCAN single point with band energies (6 atoms, 60 k-points, bands at 1 k-point): 7 s on 4 vCPUs (AMD EPYC).", "Together these used 26 vCPU-minutes."]}}